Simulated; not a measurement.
{"formula": "V2GeC", "space_group": "P6_3/mmc", "property": "the optical frequencies, with the atoms that move in each", "method": {"name": "lattice dynamics at Γ, starting from the crystal as relaxed in r²SCAN+rVV10", "program": "our DFT code", "run_in": "r²SCAN+rVV10", "as_run": ["Our DFT code calculated the vibrations at Γ from displacements in r²SCAN+rVV10, for the relaxed crystal."], "in_general": "The harmonic frequencies at the zone centre of the primitive cell are calculated in the ground state's own method and magnetic order, for a metal or an insulator. They leave out the longitudinal shift, anharmonicity and the rest of the zone, so they can't show that a crystal is stable. Against 15 or more crystals' measurements, r²SCAN's and HSE06's highest frequency was typically 2 or 3% off, more if soft. Our DFT code gives the force constants, or VASP the forces on displaced atoms, from which our own scripts take them. The scripts impose the crystal's symmetry and the acoustic sum rule, and find the modes."}, "notes": ["Our DFT code calculated the vibrations at Γ from displacements in r²SCAN+rVV10, for the relaxed crystal."], "values": {"lowest_optical_vibration_at_Γ_in_cm⁻¹": 122, "highest_vibration_at_Γ_without_the_longitudinal_shift_in_cm⁻¹": 671}, "structure": {"cell": {"a": 2.993, "c": 12.006}, "sites": [["V", "4f", "1/3", "2/3", 0.5891], ["Ge", "2c", "1/3", "2/3", 0.25], ["C", "2a", 0, 0, 0]], "relaxed_in": "r²SCAN+rVV10", "starting_structure": "a calculated one from the Materials Project"}, "notes_on_the_results": {"notes": ["Optical vibrations at Γ in cm⁻¹, each with the element that has the largest share of its kinetic energy: 122 (×2, 95% Ge), 126 (×2, 90% V), 167 (×2, 61% Ge), 167 (91% V), 201 (88% Ge), 260 (×2, 95% V), 260 (×2, 100% V), 294 (61% Ge), 320 (100% V), 352 (88% V), 641 (91% C), 642 (90% C), 667 (×2, 90% C), 671 (×2, 90% C).", "Each element's frequency in cm⁻¹, if one of its atoms moved in every primitive cell, all in step, with the other atoms held, as a root mean square over sites and directions: V 264, Ge 170 and C 629. That leaves out the forces between an atom and its own copies, the nearest 3.0 Å away, so an atom that moved alone could be far faster. The root mean square of all the frequencies at Γ, with the three acoustic ones as zero, is 375 cm⁻¹."]}, "run_times": {"this_calculation": ["Our DFT code, r²SCAN+rVV10 finite-difference Γ-point phonons with their ground state (8 atoms, 1,156 k-points): 65 s on 16 vCPUs (AMD EPYC)."]}}